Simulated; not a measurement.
{"material": "amorphous SiO₂/largely crystalline HfO₂ with an oxide layer of 75% Al and 25% P", "family": "dipole layers between amorphous silica and largely crystalline hafnia", "design": {"dopant": "Al", "codopant": "P", "share": 25}, "added_cations_1e14_per_cm2": {"Al": 5.44, "P": 1.81}, "method": "Learned potentials made this structure. NEP89 quenched the two films, and PET-MAD relaxed them, and then, with every mass set to 25 u, melted the middle of the stack at 5000 K, held it at 3200 K for 4.5 ps, cooled it to 1400 K in 9 ps and then to 100 K, and relaxed it. r²SCAN at 500 eV (PAW, Γ point, dipole correction) then relaxed it for up to 12 steps, towards 0.12 eV/Å. Atoms tagged 0 stayed where the potentials put them, and those tagged 2 moved as one body. The undoped stacks' and crystalline oxides' values were calculated beforehand in the DFT code, with the same PAW files. A threshold shift is the vacuum step of a blank, which is the same stack with a layer of HfO₂, less this stack's. In trials with P alone, no chain of bonds joined the silica to the hafnia in 3 of 16 cells. The shift of such a cell is that of two separate faces with the oxide between them, and not of a bonded gate stack.", "check_against_measurements": "This method missed its check: for six elements, differences between mean shifts were 0.32 V off, where 0.25 was allowed and predicting no change gives 0.44. That supports a large change's direction, and not its size. The other quantities are unchecked. Measured with Al alone, in other stacks: +40 mV for each 10¹⁴/cm² (Suarez-Segovia et al., IEEE Electron Device Letters), and +0.12 V for 0.56 nm of its oxide (Zheng et al., IEEE Transactions on Electron Devices, 2022). No measured shift was compared for P.", "limits": "There is no silicon channel, gate metal or fixed charge, and the layer was put at the interface by hand. The potentials have no explicit long-range electrostatics. PET-MAD's energies favour large dipoles more than r²SCAN's do, so it probably exaggerates differences between layers. The slab's free faces can set its gap. The melt's height is fixed by an assumed volume for each oxide, which the added thickness mostly repeats.", "note": "This is one small glass. Its step scatters from glass to glass by 0.6 to 1.2 V, depending on the layer, so only the mean of many is a prediction. A state's shares are as the DFT code divides it among the atoms, and another division would give other shares.", "zero_of_the_shifts": "The blank only adds HfO₂ to HfO₂, which should shift nothing, yet its vacuum step lies 0.26 ± 0.05 V from that of the stack with no layer, for an unknown cause. So the zero of these shifts is unsure by about that much, and those from the blank were mostly more negative than the measured ones.", "threshold_shift_of_all_cells_V": {"mean": 0.041, "standard_error": 0.094, "cells": 127, "mean_from_the_stack_with_no_layer": 0.302}, "r2SCAN": {"vacuum_step_hafnia_less_silica_eV": -4.6, "slab_gap_eV": 0.26, "highest_filled_state_shares": {"O": 0.94, "Si": 0.06, "Hf": 0.0, "P": 0.0, "Al": 0.0}, "lowest_empty_state_shares": {"O": 0.39, "Si": 0.0, "Hf": 0.61, "P": 0.0, "Al": 0.0}, "threshold_shift_V": 3.31, "largest_force_left_eV_per_angstrom": 0.096, "dopants": {"Al": {"effective_coordination_number": 4.16, "oxygen_bond_angstrom": 1.802, "share_of_its_oxygens_on_Si": 0.14, "share_of_its_oxygens_on_Hf": 0.73}, "P": {"effective_coordination_number": 3.95, "oxygen_bond_angstrom": 1.533, "share_of_its_oxygens_on_Si": 0.25, "share_of_its_oxygens_on_Hf": 0.5}}, "Si_O_Si_bridges": 45, "oxygens_on_one_Si": 6, "O_O_bonds": 0}, "structure_from_the_learned_potentials": {"cell_angstrom": [10.5, 10.5, 29.0], "elements": "O O O Si O Si Si Si Si O O O Si O O Si O O Si O Si O O Si O Si O Si O Si O O O O O Si O O Si O Si O O O O O O Si O O O O O O O Si O Si Si Si Si O Si O O O O O Si O O O O Hf O Hf Hf O O O O O O O O O Hf Hf O O O Hf O Hf O O O O Hf O Hf O O O Hf O Hf Hf O O O O Hf Hf Hf O Hf Hf O Hf O O O Hf Hf Hf O O O Hf O Hf O O O O O O O O Hf O O O O P Al O O O O Al O O Al O Al O O O O Al Al O P O", "tags": "1010011110010111110000110000100011111101010100100001000111101011010101002212212212222111212111222221221121112122122111121111221212211121211112221111111111111111111111", "positions_angstrom": [[1.802, 4.558, 10.548], [8.64, 5.703, 7.553], [2.378, 9.862, 9.126], [5.654, 4.928, 6.744], [6.681, 10.021, 8.853], [7.046, 1.078, 8.8], [0.992, 4.843, 11.886], [2.103, 7.577, 12.106], [1.042, 4.501, 9.037], [6.353, 4.644, 8.19], [8.553, 8.902, 7.435], [0.032, 10.265, 11.49], [1.719, 0.686, 8.534], [8.141, 0.888, 12.291], [8.321, 6.153, 12.029], [9.223, 10.171, 12.524], [4.364, 8.246, 9.887], [8.658, 0.413, 9.055], [2.967, 1.622, 5.965], [2.766, 3.223, 5.654], [8.082, 9.222, 8.933], [2.188, 3.916, 8.023], [6.225, 7.447, 11.557], [1.279, 0.82, 11.381], [8.873, 7.211, 5.406], [7.969, 4.474, 8.4], [9.904, 9.843, 5.394], [2.728, 4.519, 6.608], [9.99, 4.306, 11.798], [0.227, 0.651, 5.935], [0.451, 7.987, 6.776], [4.494, 1.259, 5.472], [7.512, 3.453, 12.19], [8.226, 7.957, 9.899], [7.966, 4.697, 9.983], [2.848, 8.357, 9.344], [1.31, 1.469, 9.907], [0.64, 1.832, 12.546], [8.563, 2.838, 6.012], [2.843, 0.693, 11.832], [8.208, 5.837, 5.983], [6.81, 1.962, 10.137], [2.876, 1.287, 7.559], [5.495, 1.637, 12.345], [8.455, 3.114, 7.626], [5.592, 3.574, 5.878], [1.669, 8.719, 13.121], [9.53, 8.482, 6.222], [0.432, 0.506, 7.551], [6.58, 5.996, 5.935], [1.726, 0.815, 5.273], [1.167, 6.31, 12.464], [4.114, 5.325, 6.869], [0.811, 6.047, 8.562], [7.326, 1.817, 5.597], [7.814, 7.567, 11.443], [4.956, 9.642, 12.054], [4.311, 0.518, 12.578], [4.812, 8.161, 11.44], [1.43, 6.865, 7.31], [7.002, 1.952, 11.752], [1.761, 5.754, 6.159], [8.432, 4.617, 11.491], [10.171, 3.779, 9.134], [8.563, 4.352, 5.327], [1.862, 7.857, 10.533], [5.712, 1.647, 7.711], [3.706, 7.302, 12.268], [5.797, 2.002, 6.14], [8.436, 8.78, 12.277], [2.737, 7.598, 7.94], [9.898, 2.016, 5.631], [8.205, 3.13, 21.913], [9.679, 10.129, 23.298], [8.668, 3.143, 18.48], [9.681, 3.129, 23.298], [1.842, 8.379, 22.195], [6.517, 8.397, 20.163], [0.475, 4.877, 23.666], [2.955, 6.629, 21.91], [1.952, 4.794, 16.62], [5.676, 6.631, 21.716], [8.534, 1.38, 23.727], [3.282, 4.879, 23.724], [8.203, 6.632, 21.914], [1.565, 1.384, 20.108], [5.601, 3.15, 19.541], [2.969, 8.474, 18.044], [0.474, 8.38, 23.669], [4.167, 6.879, 18.492], [5.675, 10.129, 21.717], [8.147, 1.164, 18.225], [1.625, 4.872, 19.928], [0.259, 6.757, 19.587], [0.428, 3.128, 21.71], [5.723, 1.379, 23.673], [2.957, 3.129, 21.91], [8.534, 8.381, 23.727], [4.429, 3.128, 23.3], [4.502, 1.517, 19.914], [7.092, 1.38, 22.202], [3.281, 1.38, 23.723], [9.564, 4.708, 16.442], [3.106, 1.091, 16.619], [7.094, 4.88, 22.2], [0.392, 7.285, 15.325], [5.753, 6.476, 19.661], [0.187, 10.025, 19.639], [0.426, 10.128, 21.711], [6.973, 4.836, 20.012], [0.426, 6.63, 21.711], [8.535, 4.882, 23.726], [8.383, 5.163, 18.188], [7.09, 8.38, 22.203], [1.844, 4.877, 22.195], [9.539, 1.238, 19.807], [2.954, 5.181, 18.515], [2.985, 1.163, 18.704], [1.648, 6.799, 18.004], [4.426, 10.129, 23.301], [4.13, 9.823, 18.996], [1.04, 2.33, 17.799], [9.678, 4.978, 19.745], [2.843, 3.064, 16.182], [1.843, 1.38, 22.194], [9.679, 6.63, 23.298], [9.375, 8.417, 19.728], [5.723, 4.878, 23.671], [6.219, 2.109, 17.432], [4.426, 6.628, 23.3], [5.678, 3.128, 21.716], [0.418, 0.733, 16.591], [4.771, 3.446, 15.729], [6.98, 9.991, 18.388], [3.281, 8.379, 23.722], [9.732, 6.652, 17.844], [0.474, 1.38, 23.666], [6.892, 1.422, 20.009], [1.553, 8.389, 20.054], [9.615, 10.226, 17.794], [10.487, 3.024, 19.587], [2.954, 10.129, 21.911], [8.203, 10.13, 21.914], [5.722, 8.379, 23.676], [1.325, 2.226, 14.977], [6.096, 3.361, 16.501], [5.68, 10.376, 19.811], [9.744, 3.16, 14.086], [3.654, 8.794, 16.304], [7.213, 3.462, 15.484], [6.216, 4.496, 17.561], [3.18, 10.202, 15.425], [3.998, 0.475, 14.151], [9.125, 1.686, 16.346], [0.54, 8.758, 14.439], [4.454, 4.81, 19.87], [0.397, 6.081, 16.524], [9.779, 9.985, 14.037], [1.592, 10.125, 18.126], [1.417, 9.975, 15.427], [3.577, 3.193, 18.123], [7.79, 8.489, 18.877], [8.96, 3.28, 15.629], [7.222, 6.909, 18.284], [0.653, 2.801, 13.697], [1.548, 3.98, 13.266]]}, "structure_after_r2SCAN": {"cell_angstrom": [10.5, 10.5, 29.0], "elements": "O O O Si O Si Si Si Si O O O Si O O Si O O Si O Si O O Si O Si O Si O Si O O O O O Si O O Si O Si O O O O O O Si O O O O O O O Si O Si Si Si Si O Si O O O O O Si O O O O Hf O Hf Hf O O O O O O O O O Hf Hf O O O Hf O Hf O O O O Hf O Hf O O O Hf O Hf Hf O O O O Hf Hf Hf O Hf Hf O Hf O O O Hf Hf Hf O O O Hf O Hf O O O O O O O O Hf O O O O P Al O O O O Al O O Al O Al O O O O Al Al O P O", "tags": "1010011110010111110000110000100011111101010100100001000111101011010101002212212212222111212111222221221121112122122111121111221212211121211112221111111111111111111111", "positions_angstrom": [[1.852, 4.663, 10.552], [8.64, 5.703, 7.553], [2.357, 9.867, 9.151], [5.654, 4.928, 6.744], [6.681, 10.021, 8.853], [7.063, 1.075, 8.786], [1.034, 4.987, 11.86], [2.128, 7.686, 12.154], [1.038, 4.5, 9.04], [6.353, 4.644, 8.19], [8.553, 8.902, 7.435], [0.051, 10.382, 11.564], [1.719, 0.686, 8.534], [8.098, 0.902, 12.309], [8.279, 6.186, 12.054], [9.228, 10.249, 12.559], [4.354, 8.3, 9.937], [8.671, 0.401, 9.082], [2.967, 1.622, 5.965], [2.766, 3.223, 5.654], [8.082, 9.222, 8.933], [2.188, 3.916, 8.023], [6.253, 7.628, 11.652], [1.274, 0.948, 11.403], [8.873, 7.211, 5.406], [7.969, 4.474, 8.4], [9.904, 9.843, 5.394], [2.728, 4.519, 6.608], [10.036, 4.438, 11.848], [0.227, 0.651, 5.935], [0.451, 7.987, 6.776], [4.494, 1.259, 5.472], [7.598, 3.473, 12.184], [8.253, 8.006, 9.957], [7.967, 4.749, 9.982], [2.845, 8.366, 9.344], [1.331, 1.507, 9.906], [0.642, 1.953, 12.636], [8.563, 2.838, 6.012], [2.827, 0.852, 11.893], [8.208, 5.837, 5.983], [6.838, 1.984, 10.116], [2.876, 1.287, 7.559], [5.508, 1.754, 12.324], [8.455, 3.114, 7.626], [5.592, 3.574, 5.878], [1.721, 8.85, 13.175], [9.53, 8.482, 6.222], [0.432, 0.506, 7.551], [6.58, 5.996, 5.935], [1.726, 0.815, 5.273], [1.19, 6.424, 12.534], [4.114, 5.325, 6.869], [0.811, 6.047, 8.562], [7.326, 1.817, 5.597], [7.845, 7.634, 11.494], [4.881, 9.754, 12.123], [4.308, 0.675, 12.586], [4.811, 8.271, 11.486], [1.43, 6.865, 7.31], [7.024, 2.008, 11.718], [1.761, 5.754, 6.159], [8.472, 4.669, 11.469], [10.199, 3.763, 9.225], [8.563, 4.352, 5.327], [1.877, 7.9, 10.577], [5.712, 1.647, 7.711], [3.726, 7.398, 12.339], [5.797, 2.002, 6.14], [8.55, 8.79, 12.368], [2.737, 7.598, 7.94], [9.898, 2.016, 5.631], [8.256, 3.517, 22.018], [9.73, 10.516, 23.403], [8.712, 3.503, 18.612], [9.731, 3.516, 23.403], [1.892, 8.766, 22.3], [6.593, 8.751, 20.28], [0.526, 5.264, 23.77], [3.005, 7.016, 22.015], [1.981, 5.133, 16.721], [5.726, 7.018, 21.821], [8.584, 1.767, 23.831], [3.333, 5.266, 23.829], [8.254, 7.019, 22.019], [1.632, 1.756, 20.216], [5.688, 3.531, 19.613], [3.034, 8.844, 18.15], [0.525, 8.767, 23.773], [4.226, 7.25, 18.624], [5.725, 10.516, 21.822], [8.222, 1.535, 18.296], [1.702, 5.246, 20.042], [0.32, 7.12, 19.67], [0.479, 3.515, 21.815], [5.774, 1.766, 23.778], [3.008, 3.516, 22.014], [8.585, 8.768, 23.832], [4.479, 3.515, 23.405], [4.562, 1.91, 19.972], [7.143, 1.767, 22.307], [3.332, 1.767, 23.828], [9.621, 5.021, 16.54], [3.105, 1.445, 16.674], [7.144, 5.267, 22.305], [0.457, 7.598, 15.444], [5.816, 6.842, 19.757], [0.242, 10.399, 19.727], [0.476, 10.515, 21.816], [7.036, 5.209, 20.125], [0.477, 7.017, 21.816], [8.586, 5.269, 23.83], [8.452, 5.52, 18.264], [7.141, 8.768, 22.308], [1.895, 5.264, 22.3], [9.592, 1.599, 19.917], [3.015, 5.539, 18.605], [3.02, 1.552, 18.766], [1.728, 7.158, 18.126], [4.476, 10.516, 23.406], [4.174, 10.206, 19.117], [1.073, 2.653, 17.912], [9.742, 5.346, 19.839], [2.882, 3.42, 16.203], [1.893, 1.767, 22.299], [9.73, 7.017, 23.402], [9.433, 8.781, 19.827], [5.774, 5.266, 23.775], [6.276, 2.476, 17.533], [4.477, 7.015, 23.405], [5.729, 3.515, 21.821], [0.486, 1.057, 16.636], [4.83, 3.792, 15.827], [7.03, 10.386, 18.546], [3.332, 8.766, 23.827], [9.811, 6.992, 17.932], [0.525, 1.767, 23.77], [6.953, 1.823, 20.133], [1.601, 8.77, 20.17], [9.67, 10.585, 17.903], [10.541, 3.375, 19.675], [3.004, 10.516, 22.016], [8.254, 10.517, 22.019], [5.773, 8.766, 23.78], [1.364, 2.49, 15.057], [6.154, 3.726, 16.593], [5.711, 10.809, 19.907], [9.814, 3.414, 14.156], [3.714, 9.175, 16.431], [7.282, 3.835, 15.601], [6.264, 4.854, 17.67], [3.211, 10.524, 15.471], [4.021, 0.741, 14.181], [9.186, 2.047, 16.454], [0.594, 9.01, 14.47], [4.518, 5.159, 19.949], [0.452, 6.379, 16.597], [9.789, 10.164, 14.096], [1.65, 10.485, 18.216], [1.45, 10.256, 15.494], [3.596, 3.555, 18.167], [7.841, 8.868, 18.983], [9.025, 3.616, 15.667], [7.301, 7.272, 18.409], [0.695, 2.994, 13.711], [1.636, 4.112, 13.255]]}, "run_times": ["melt and quench of 2 cells with the learned potential PET-MAD, 64 runs (166 atoms): 2,057 to 5,194 s each on 4 vCPUs (AMD EPYC, Intel Xeon).", "r²SCAN relaxation, 127 runs (166 atoms): 99 to 726 s each on 16 vCPUs (AMD EPYC, Intel Xeon).", "HSE06 single point, 4 runs (166 atoms): 439 to 823 s each on 16 vCPUs (AMD EPYC, Intel Xeon)."]}